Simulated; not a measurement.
{"formula": "Mn2ZrF8", "space_group": "I-4", "property": "orbital make-up of the electronic states", "method": {"name": "r²SCAN+U (U = 1.7 eV on Mn), with Löwdin's projections of the states", "program": "our DFT code", "known_error": "In our tests on eleven compounds of Cr to Ni, VASP's U, which acts on other orbitals than our DFT code's, gave the d states 1 to 9 points more of the valence edge, in one made the lowest empty state another band's, and moved the d states' centre up by up to 0.4 eV and the anion's p down by up to 0.6 in the five where those were compared, while another choice of orbitals often changes a share by 10 to 60% of itself."}, "notes": ["Our DFT code projects the states on free atoms' orbitals, made orthogonal by Löwdin's method, and our own script averages over energy, so counts and shares are approximate.", "A shell's centre is the mean energy of the middle 80% of its filled states, over all its element's atoms, and its marks are the means around their 10% and 90% points. Its count includes its share of the bonds, so a formally empty shell has one too.", "What a shell has below the lowest energy that is counted, as in the 2s bands of N, O and F, is left out, so its count can be short.", "Energies are from the valence-band top, and states are counted down to −12 eV. A shell may have gaps between its marks, so its centre is a mean and needn't be a level. Weight in a distant band can pull a mark far out, and the centre too.", "The U lowers the filled states of the shell that it acts on and raises the empty ones, so these figures depend on its size.", "The shares of the highest filled and the lowest empty state are means over any states that are degenerate with them. Those within 0.3 eV can differ, since a flatter band nearby can outweigh that state.", "The rest of the states lies in shells that aren't named, such as most elements' outer s, or in no orbital, as between the atoms. Most metals' empty p shells aren't projected on, so their neighbours' counts and shares take in part of that weight.", "The remaining notes are on the crystal's structure and ground state.", "In our tests on five chlorides and bromides, the gap in r²SCAN with a U was up to 1.5 eV too narrow. We have tested no fluoride, whose gap may be several eV too narrow.", "r²SCAN+U can choose the wrong magnetic order, or give one to a crystal that really has none."], "structure": {"cell": {"a": 4.996, "c": 10.87}, "sites": [["Mn", "4e", 0, 0, 0.3229], ["Zr", "2a", 0, 0, 0], ["F", "8g", 0.182, 0.189, 0.1682], ["F", "8g", 0.2241, 0.7627, 0.5612]], "relaxed_in": "r²SCAN+U (U = 1.7 eV on Mn)", "starting_structure": "a calculated one from the Open Quantum Materials Database"}, "values": {"filled_shells": {"Mn 3d": {"electrons_per_atom": 5.1, "centre_eV": -1.53, "lower_mark_eV": -4.8, "upper_mark_eV": -0.1}, "Zr 4d": {"electrons_per_atom": 1.5, "centre_eV": -5.42, "lower_mark_eV": -6.3, "upper_mark_eV": -3.5}, "F 2p": {"electrons_per_atom": 5.6, "centre_eV": -4.19, "lower_mark_eV": -5.8, "upper_mark_eV": -2.7}}, "shares_within_0.3_eV_of_the_valence_band_top_percent": {"Mn 3d": 71, "F 2p": 25, "Zr 4d": 1, "the rest": 3}, "shares_within_0.3_eV_of_the_conduction_band_bottom_percent": {"Zr 4d": 79, "F 2p": 13, "Mn 3d": 4, "the rest": 4}, "shares_of_the_highest_filled_state_percent": {"Mn 3d": 70, "F 2p": 26, "Zr 4d": 1, "the rest": 3}, "shares_of_the_lowest_empty_state_percent": {"Zr 4d": 71, "Mn 3d": 12, "F 2p": 12, "the rest": 5}}, "ground_state": {"method": "r²SCAN+U", "program": "our DFT code", "energy_above_hull_meV_per_atom": 0, "magnetic_order": "antiferromagnetic"}, "notes_on_the_results": {"notes": ["The remaining notes are on the crystal's structure and ground state.", "The crystal's structure is within 0.1 Å of space group I-42m."]}, "run_times": {"this_property": ["Our DFT code, r²SCAN+U single point with density of states (22 atoms, 75 k-points, 605-point k-mesh for the density of states, spin-polarised): 53 s on 16 vCPUs (AMD EPYC)."]}}